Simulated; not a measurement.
{"formula": "ZnSnP2", "space_group": "P-4m2", "property": "dielectric response", "method": {"name": "r²SCAN perturbation theory, at 0 K", "program": "dft", "known_error": "In our tests against measurements, in r²SCAN, electronic permittivities of main-group and closed-shell compounds were typically 4% too high (65 crystals), and static ones under 20 were 4% off (85, mostly measured at room temperature)."}, "notes": ["In our tests on crystals that have gaps under 1.5 eV and no Pb or Bi, the electronic permittivity was up to 40% off.", "The indices and the reflectance, at normal incidence, hold well below the gap and above the vibrations, and the polarisability is by Clausius and Mossotti's relation. A single permittivity is a mean over directions, and the single index and the reflectance follow from the mean electronic permittivity. The principal indices are listed lowest first, and the birefringence is their spread.", "Tensors have x along a and y in the plane of a and b, and a Born tensor is that of the atom at its site's listed position, with a row for each direction of the field.", "The listed frequencies are harmonic, at Γ and transverse, with each degenerate set given once. Stability away from Γ wasn't calculated.", "The static permittivity is for a cell that keeps its shape, so it leaves out any part from a piezoelectric strain.", "The values leave out spin–orbit coupling."], "caution": "Some of these results are doubtful; see the notes after them.", "values": {"static_permittivity": 12.9, "electronic_permittivity": 10.7, "ionic_permittivity": 2.25, "refractive_index": 3.27, "principal_refractive_indices": [3.257, 3.257, 3.283], "birefringence": 0.027, "reflectance_below_the_gap": 0.282, "electronic_polarisability_Å3_per_formula_unit": 16.5, "static_permittivity_tensor": [[12.9, 0, 0], [0, 12.9, 0], [0, 0, 12.9]], "electronic_permittivity_tensor": [[10.6, 0, 0], [0, 10.6, 0], [0, 0, 10.8]], "born_charges_e": [{"site": "Zn", "mean": 1.68, "tensor": [[1.63, 0, 0], [0, 1.63, 0], [0, 0, 1.79]]}, {"site": "Sn", "mean": 2.6, "tensor": [[2.7, 0, 0], [0, 2.7, 0], [0, 0, 2.4]]}, {"site": "P", "mean": -2.14, "tensor": [[-2.39, 0, 0], [0, -1.94, 0], [0, 0, -2.09]]}], "infrared_active_frequencies_cm-1": [85, 194, 313, 325, 329], "permittivity_that_each_adds": [0.07, 0.1, 1.0, 0.62, 0.46], "other_optical_frequencies_cm-1": [336], "highest_polar_longitudinal_frequency_cm-1": 352}, "measured": ["Measured on ZnSnP2 (disordered zincblende, F-43m): electronic permittivity 8.3 (300 K).", "Measured on ZnSnP2 (sphalerite, F-43m): electronic permittivity 8.3.", "Measured on ZnSnP2 (sphalerite, F-43m): static permittivity 10.8.", "Measured on ZnSnP2 (disordered zincblende, F-43m): static permittivity 10.8 (300 K)."], "structure": {"cell": {"a": 4.004, "c": 5.634}, "sites": [["Zn", "1a", 0, 0, 0], ["Sn", "1c", 0.5, 0.5, 0.5], ["P", "2g", 0, 0.5, 0.2269]], "relaxed_in": "r²SCAN", "starting_structure": "a calculated one from the Alexandria database"}, "ground_state": {"method": "r²SCAN", "program": "dft", "energy_above_hull_meV_per_atom": 0, "magnetic_order": "none"}, "notes_on_the_results": {"notes": ["The k-mesh may be coarse for the vibrations. It wasn't refined further, since a small error in their forces would change the static permittivity by under 4%.", "The least direct gap is only 0.93 eV in r²SCAN, whose gaps are usually too narrow, so the electronic permittivity and the figures that follow from it may be too large. In our tests r²SCAN's ε∞ was 7% above measurement in GaAs, but 29% in Cu₂O, whose band edge has d states.", "Of the 2.25 that the ions add to the mean permittivity, 1.00 comes from the vibration at 313 cm⁻¹ (kinetic energy 73% P and 25% Zn), 0.62 from that at 325 cm⁻¹ (73% P and 24% Sn) and 0.46 from that at 329 cm⁻¹ (85% P and 15% Sn). The polar vibrations' mean frequency, weighted by what each adds and taken over inverse squares, is 308 cm⁻¹. That leaves out those under 194 cm⁻¹, which together add only 0.07.", "The lowest optical vibration's kinetic energy is 48% Zn, 34% Sn and 18% P, and the highest one's 100% P.", "The remaining notes are on the crystal's structure and ground state.", "At its size, the gap in r²SCAN is typically 20 to 40% too narrow, by our tests, and can be under half the real one."]}, "run_times": {"this_property": ["r²SCAN DFPT Γ-point phonons, permittivity and Born charges with their ground state (4 atoms, 256 k-points, further k-points of its own for the field's response): 64 s on 4 vCPUs (AMD EPYC)."]}}